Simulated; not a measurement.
{"formula": "YN", "space_group": "Fm-3m", "property": "effective masses", "method": {"name": "r²SCAN without spin–orbit coupling or phonons, as the bare bands' conductivity masses, averaged over each edge's carriers at 300 K", "program": "The DFT code and BoltzTraP2 26.3.1"}, "notes": ["The distance to the next band is the least at one k-point, among the states within 0.1 eV of the edge.", "Spin–orbit coupling splits a degenerate valence top, and in our tests on nine cubic crystals made the holes' density-of-states mass 1.8 times lighter."], "caution": "Some of these results are doubtful; see the notes after them.", "values": {"electron_mass_mₑ": 0.23, "electron_density_of_states_mass_mₑ": 0.65, "effective_density_of_conduction_states_at_300_K_per_cm3": 1.3e+19, "conduction_bottom_at": "X", "distance_to_the_next_conduction_band_eV": "over 5", "hole_mass_mₑ": 0.51, "hole_density_of_states_mass_mₑ": 1.3, "effective_density_of_valence_states_at_300_K_per_cm3": 3.7e+19, "valence_top_at": "Γ", "distance_to_the_next_valence_band_eV": 0.0}, "structure": {"cell": {"a": 4.896}, "sites": [["Y", "4a", 0, 0, 0], ["N", "4b", 0.5, 0.5, 0.5]], "relaxed_in": "r²SCAN", "starting_structure": "a measured one from the Crystallography Open Database"}, "ground_state": {"method": "r²SCAN", "program": "dft", "energy_above_hull_meV_per_atom": 0, "magnetic_order": "none"}, "notes_on_the_results": {"notes": ["Electrons, whose edge lies at X: 0.23 mₑ in all directions. Their density-of-states mass, with all bands and valleys, is 0.65 mₑ. At the edge's own wavevector, the next band lies 6.73 eV higher. Among the states within 0.1 eV of the edge, that vertical distance falls to about 6.52 eV.", "Three bands meet at the valence top.", "The gap of these bands, 0.58 eV, is well under HSE06's with spin–orbit coupling, 1.08, so a light band's mass is probably too light.", "The remaining notes are on the crystal's structure and ground state.", "At its size, the gap in r²SCAN is typically 20 to 40% too narrow, by our tests, and can be under half the real one."], "on_the_method": {"known_error": "These bands' gap is far from HSE06's, which our tests don't cover, and a light band's mass can then be off by a factor of two or more."}}, "run_times": {"this_property": ["r²SCAN single point with band energies, 6 runs (2 atoms, 9×9×9 k-mesh): from 1 s (bands at 99 k-points) to 2 s (bands at 320 k-points) on 4 vCPUs (Intel Xeon), summing to 10 s.", "BoltzTraP2, band interpolation and Boltzmann transport (2 atoms, 4 bands, 483 irreducible k-points): 56 s on 4 vCPUs (Intel Xeon).", "Together these used 4.4 vCPU-minutes."]}}